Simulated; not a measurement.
{"formula": "YbPdAs", "space_group": "P-62m", "property": "a calculation that gave no result", "of": {"calculation": "small strains"}, "method": {"name": "small strains, for the crystal as relaxed in r²SCAN", "program": "The DFT code for the ground state"}, "notes": ["The remaining notes are on the crystal's structure and ground state.", "r²SCAN binds trivalent Yb too weakly, by about 0.6 eV for each Yb atom beyond its usual error, and divalent YbCl₂ by 0.4, in our tests against measurement. It also puts Yb's filled 4f levels too high, which narrows the gap of a compound of divalent Yb or closes it."], "caution": "The crystal's structure or ground state is in some doubt; see the notes after the results.", "structure": {"cell": {"a": 6.983, "c": 4.053}, "sites": [["Yb", "3f", 0.413, 0, 0], ["Pd", "3g", 0.7515, 0, 0.5], ["As", "1a", 0, 0, 0], ["As", "2d", "1/3", "2/3", 0.5]], "relaxed_in": "r²SCAN", "starting_structure": "a calculated one from the Materials Project"}, "ground_state": {"method": "r²SCAN", "program": "dft", "energy_above_hull_meV_per_atom": 0, "magnetic_order": "ferromagnetic", "kind_of_order_is_decided_in_this_method": false}, "notes_on_the_results": {"notes": ["A strained cell's electrons did not reach self-consistency.", "The remaining notes are on the crystal's structure and ground state.", "The magnetic order is undecided, since the lowest states are too close to rank with confidence. DFT often gives a metal weak moments that the real one lacks, so this one's may not be real.", "Spin–orbit coupling takes the ground state's density of states at the Fermi level from 1.82 to 2.30 per eV per atom. So large a change may come from a sharp peak, and is then unreliable."]}, "run_times": {"this_calculation": ["r²SCAN relaxation in a fixed cell for the elastic constants, 2 runs (9 atoms, 1,700 k-points, spin-polarised): 6.1 min (3 steps) and 6.7 min (4 steps) on 16 vCPUs (AMD EPYC).", "r²SCAN relaxation in a fixed cell for the elastic constants, with its SCF unconverged, 7 runs (9 atoms, 1,700 k-points, spin-polarised): 14 to 47 min each on 16 vCPUs (AMD EPYC), summing to 3.2 h.", "Together these used 55 vCPU-hours."]}}